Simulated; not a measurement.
{"material": "amorphous Lu₂Zr₂O₇ on GaN", "family": "amorphous insulators on GaN and silicon carbide", "design": {"channel": "GaN", "host": "Lu", "guest": "Zr", "share": 0.5, "nitrogen": 0}, "what": "one periodic stack of amorphous Lu₂Zr₂O₇ and GaN(0001), with two interfaces", "formula": "Ga120Lu20Zr20H18N120O79", "method": "Quenched from the melt with the learned potential PET-MAD, and partly relaxed in r²SCAN with the channel's inner planes held. The barriers use this stack's line-up, HSE06 edges for the channel, and dielectric-dependent PBE0 edges for the vibrating glass. The channel is two mirrored halves, whose backs are capped with hydrogen and face each other across a gap.", "check_against_measurements": {"summary": "Barriers for holes were compared with 18 photoemission values from three groups, mostly of simple oxides on GaN. A change of insulator within one group's values was 0.63 eV off, against 1.03 eV for predicting no change, but among the metal oxides alone it was hardly better than predicting no change. Barriers for electrons failed the same check (1.6 eV off, no better than no change), and oxynitrides, the interface's own dipole and the other properties are unchecked.", "properties": {"barrier for holes": {"bar": "missed, with an error in a change of 0.63 eV, where 0.5 was allowed and predicting no change gives 1.03", "least_change_taken_as_resolved": "0.65 eV"}}, "failed": {"barrier for electrons": "an error in a change of 1.63 eV, against a bar of 0.50 and 1.60 for predicting no change"}}, "known_limit": "Against 12 measured cases on GaN and SiC, ten of this method's conduction edges were within about 0.8 eV, as often high as low. MgO's was about 3 eV too low, and that of an oxide of Al and Ti 1.5 eV too high. So a change in the barrier for electrons between insulators was no better than predicting none.", "caveats": ["By our own rule, a cell is partly crystallised if its cations' strongest Bragg peak is over half a perfect crystal's. Glassy ones have 0.15 to 0.4 of it, and some lie between.", "The hybrid's gaps of these glasses can miss those of real films by about 2 eV either way. Silica's is 9.9 eV against a measured 8.9 (Afanas'ev and Stesmans, 2000), and MgO's barriers on GaN are 2.3 eV for holes and 0.1 for electrons, against a measured 1.2 and 2.8 (Supardan and colleagues, 2019)."], "against_photoemission": "This very pair wasn't compared. In the check's ZrO₂ on GaN, the insulator's conduction edge over the channel's valence edge is 0.32 eV below one group's measured value, and the barrier for holes is 0.75 eV above one group's measured value. This design may miss by another amount.", "quench_ps": 13.8, "partly_crystallised": false, "strongest_bragg_peak_of_the_cations": 0.22, "barriers_ev": {"electrons": 1.426, "holes": 1.267}, "r2scan_gap_at_one_k_point_ev": 2.413, "largest_force_left_ev_angstrom": 0.148, "structure_from_learned_potential": {"lattice_angstrom": [[9.567, 5.524, 0.0], [-9.567, 5.524, 0.0], [0.0, 0.0, 45.36]], "sites_fractional": [["Ga", 0.9983, 0.5053, 0.6169], ["Ga", 0.1717, 0.8434, 0.6167], ["Ga", 0.9996, 0.0071, 0.6169], ["Ga", 0.1713, 0.3389, 0.6185], ["Ga", 0.3342, 0.6704, 0.6191], ["Ga", 0.3404, 0.1782, 0.6165], ["Ga", 0.5065, 0.5097, 0.6194], ["Ga", 0.6686, 0.84, 0.6175], ["Ga", 0.5001, 0.0019, 0.6188], ["Ga", 0.6681, 0.3386, 0.6194], ["Ga", 0.8389, 0.6749, 0.6182], ["Ga", 0.834, 0.1765, 0.6204], ["N", 0.169, 0.6732, 0.6046], ["N", 0.3394, 0.0092, 0.604], ["N", 0.1688, 0.172, 0.6039], ["N", 0.3376, 0.5058, 0.6048], ["N", 0.5002, 0.8369, 0.6042], ["N", 0.506, 0.3432, 0.6041], ["N", 0.6715, 0.6751, 0.6045], ["N", 0.8341, 0.0093, 0.6048], ["N", 0.6665, 0.171, 0.6054], ["N", 0.8311, 0.5037, 0.6038], ["N", 0.0032, 0.8418, 0.6037], ["N", 0.0024, 0.3377, 0.6049], ["Ga", 0.1674, 0.6673, 0.5613], ["Ga", 0.3347, 0.0013, 0.5609], ["Ga", 0.1669, 0.1675, 0.5609], ["Ga", 0.3342, 0.5008, 0.5616], ["Ga", 0.4997, 0.8336, 0.5613], ["Ga", 0.5016, 0.3352, 0.5612], ["Ga", 0.6671, 0.6674, 0.5614], ["Ga", 0.8332, 0.0015, 0.5614], ["Ga", 0.6669, 0.1674, 0.5618], ["Ga", 0.8324, 0.5, 0.5611], ["Ga", 0.0, 0.8341, 0.5609], ["Ga", 0.0001, 0.3332, 0.5616], ["N", 0.0, 0.5, 0.5472], ["N", 0.1667, 0.8333, 0.5472], ["N", 0.0, 0.0, 0.5472], ["N", 0.1667, 0.3333, 0.5472], ["N", 0.3333, 0.6667, 0.5472], ["N", 0.3333, 0.1667, 0.5472], ["N", 0.5, 0.5, 0.5472], ["N", 0.6667, 0.8333, 0.5472], ["N", 0.5, 0.0, 0.5472], ["N", 0.6667, 0.3333, 0.5472], ["N", 0.8333, 0.6667, 0.5472], ["N", 0.8333, 0.1667, 0.5472], ["Ga", 0.0, 0.5, 0.504], ["Ga", 0.1667, 0.8333, 0.504], ["Ga", 0.0, 0.0, 0.504], ["Ga", 0.1667, 0.3333, 0.504], ["Ga", 0.3333, 0.6667, 0.504], ["Ga", 0.3333, 0.1667, 0.504], ["Ga", 0.5, 0.5, 0.504], ["Ga", 0.6667, 0.8333, 0.504], ["Ga", 0.5, 0.0, 0.504], ["Ga", 0.6667, 0.3333, 0.504], ["Ga", 0.8333, 0.6667, 0.504], ["Ga", 0.8333, 0.1667, 0.504], ["N", 0.1667, 0.6667, 0.4899], ["N", 0.3333, 1.0, 0.4899], ["N", 0.1667, 0.1667, 0.4899], ["N", 0.3333, 0.5, 0.4899], ["N", 0.5, 0.8333, 0.4899], ["N", 0.5, 0.3333, 0.4899], ["N", 0.6667, 0.6667, 0.4899], ["N", 0.8333, 1.0, 0.4899], ["N", 0.6667, 0.1667, 0.4899], ["N", 0.8333, 0.5, 0.4899], ["N", 0.0, 0.8333, 0.4899], ["N", 1.0, 0.3333, 0.4899], ["Ga", 0.1667, 0.6667, 0.4468], ["Ga", 0.3333, 1.0, 0.4468], ["Ga", 0.1667, 0.1667, 0.4468], ["Ga", 0.3333, 0.5, 0.4468], ["Ga", 0.5, 0.8333, 0.4468], ["Ga", 0.5, 0.3333, 0.4468], ["Ga", 0.6667, 0.6667, 0.4468], ["Ga", 0.8333, 1.0, 0.4468], ["Ga", 0.6667, 0.1667, 0.4468], ["Ga", 0.8333, 0.5, 0.4468], ["Ga", 0.0, 0.8333, 0.4468], ["Ga", 1.0, 0.3333, 0.4468], ["N", 0.0, 0.5, 0.4327], ["N", 0.1667, 0.8333, 0.4327], ["N", 0.0, 0.0, 0.4327], ["N", 0.1667, 0.3333, 0.4327], ["N", 0.3333, 0.6667, 0.4327], ["N", 0.3333, 0.1667, 0.4327], ["N", 0.5, 0.5, 0.4327], ["N", 0.6667, 0.8333, 0.4327], ["N", 0.5, 0.0, 0.4327], ["N", 0.6667, 0.3333, 0.4327], ["N", 0.8333, 0.6667, 0.4327], ["N", 0.8333, 0.1667, 0.4327], ["Ga", 0.0, 0.5, 0.3895], ["Ga", 0.1667, 0.8333, 0.3895], ["Ga", 0.0, 0.0, 0.3895], ["Ga", 0.1667, 0.3333, 0.3895], ["Ga", 0.3333, 0.6667, 0.3895], ["Ga", 0.3333, 0.1667, 0.3895], ["Ga", 0.5, 0.5, 0.3895], ["Ga", 0.6667, 0.8333, 0.3895], ["Ga", 0.5, 0.0, 0.3895], ["Ga", 0.6667, 0.3333, 0.3895], ["Ga", 0.8333, 0.6667, 0.3895], ["Ga", 0.8333, 0.1667, 0.3895], ["N", 0.1667, 0.6667, 0.3754], ["N", 0.3333, 1.0, 0.3754], ["N", 0.1667, 0.1667, 0.3754], ["N", 0.3333, 0.5, 0.3754], ["N", 0.5, 0.8333, 0.3754], ["N", 0.5, 0.3333, 0.3754], ["N", 0.6667, 0.6667, 0.3754], ["N", 0.8333, 1.0, 0.3754], ["N", 0.6667, 0.1667, 0.3754], ["N", 0.8333, 0.5, 0.3754], ["N", 0.0, 0.8333, 0.3754], ["N", 1.0, 0.3333, 0.3754], ["H", 0.3333, 1.0, 0.3529], ["H", 0.1667, 0.1667, 0.3529], ["H", 0.3333, 0.5, 0.3529], ["H", 0.5, 0.8333, 0.3529], ["H", 0.6667, 0.6667, 0.3529], ["H", 0.6667, 0.1667, 0.3529], ["H", 0.8333, 0.5, 0.3529], ["H", 0.0, 0.8333, 0.3529], ["H", 1.0, 0.3333, 0.3529], ["Ga", 0.0029, 0.4949, 0.0017], ["Ga", 0.1597, 0.8236, 0.9986], ["Ga", 0.9992, 0.9969, 0.0003], ["Ga", 0.1649, 0.3278, 0.0002], ["Ga", 0.3365, 0.6644, 0.9989], ["Ga", 0.3335, 0.1656, 0.9998], ["Ga", 0.5011, 0.4973, 0.9986], ["Ga", 0.669, 0.8308, 0.998], ["Ga", 0.4917, 0.9906, 0.0016], ["Ga", 0.6672, 0.3251, 0.0024], ["Ga", 0.8304, 0.6604, 1.0], ["Ga", 0.8326, 0.1607, 0.0029], ["N", 0.1701, 0.6647, 0.014], ["N", 0.3251, 0.9944, 0.0137], ["N", 0.167, 0.1635, 0.0139], ["N", 0.3331, 0.4953, 0.0131], ["N", 0.5016, 0.828, 0.0138], ["N", 0.5004, 0.3307, 0.0142], ["N", 0.6655, 0.6631, 0.0135], ["N", 0.8321, 0.9936, 0.0149], ["N", 0.6628, 0.1566, 0.0153], ["N", 0.8343, 0.4953, 0.0142], ["N", 0.9973, 0.8286, 0.0137], ["N", 0.9997, 0.3283, 0.0153], ["Ga", 0.1681, 0.6674, 0.0571], ["Ga", 0.3317, 0.9993, 0.057], ["Ga", 0.1668, 0.1663, 0.0572], ["Ga", 0.3337, 0.4997, 0.0566], ["Ga", 0.5007, 0.8322, 0.0569], ["Ga", 0.4996, 0.3334, 0.0572], ["Ga", 0.6664, 0.6665, 0.0567], ["Ga", 0.8328, 0.9981, 0.0575], ["Ga", 0.666, 0.1651, 0.058], ["Ga", 0.8337, 0.5, 0.0574], ["Ga", 0.0, 0.8329, 0.0569], ["Ga", 0.0004, 0.3329, 0.0579], ["N", 0.0, 0.5, 0.0714], ["N", 0.1667, 0.8333, 0.0714], ["N", 0.0, 0.0, 0.0714], ["N", 0.1667, 0.3333, 0.0714], ["N", 0.3333, 0.6667, 0.0714], ["N", 0.3333, 0.1667, 0.0714], ["N", 0.5, 0.5, 0.0714], ["N", 0.6667, 0.8333, 0.0714], ["N", 0.5, 0.0, 0.0714], ["N", 0.6667, 0.3333, 0.0714], ["N", 0.8333, 0.6667, 0.0714], ["N", 0.8333, 0.1667, 0.0714], ["Ga", 0.0, 0.5, 0.1145], ["Ga", 0.1667, 0.8333, 0.1145], ["Ga", 0.0, 0.0, 0.1145], ["Ga", 0.1667, 0.3333, 0.1145], ["Ga", 0.3333, 0.6667, 0.1145], ["Ga", 0.3333, 0.1667, 0.1145], ["Ga", 0.5, 0.5, 0.1145], ["Ga", 0.6667, 0.8333, 0.1145], ["Ga", 0.5, 0.0, 0.1145], ["Ga", 0.6667, 0.3333, 0.1145], ["Ga", 0.8333, 0.6667, 0.1145], ["Ga", 0.8333, 0.1667, 0.1145], ["N", 0.1667, 0.6667, 0.1286], ["N", 0.3333, 1.0, 0.1286], ["N", 0.1667, 0.1667, 0.1286], ["N", 0.3333, 0.5, 0.1286], ["N", 0.5, 0.8333, 0.1286], ["N", 0.5, 0.3333, 0.1286], ["N", 0.6667, 0.6667, 0.1286], ["N", 0.8333, 1.0, 0.1286], ["N", 0.6667, 0.1667, 0.1286], ["N", 0.8333, 0.5, 0.1286], ["N", 0.0, 0.8333, 0.1286], ["N", 1.0, 0.3333, 0.1286], ["Ga", 0.1667, 0.6667, 0.1718], ["Ga", 0.3333, 1.0, 0.1718], ["Ga", 0.1667, 0.1667, 0.1718], ["Ga", 0.3333, 0.5, 0.1718], ["Ga", 0.5, 0.8333, 0.1718], ["Ga", 0.5, 0.3333, 0.1718], ["Ga", 0.6667, 0.6667, 0.1718], ["Ga", 0.8333, 1.0, 0.1718], ["Ga", 0.6667, 0.1667, 0.1718], ["Ga", 0.8333, 0.5, 0.1718], ["Ga", 0.0, 0.8333, 0.1718], ["Ga", 1.0, 0.3333, 0.1718], ["N", 0.0, 0.5, 0.1859], ["N", 0.1667, 0.8333, 0.1859], ["N", 0.0, 0.0, 0.1859], ["N", 0.1667, 0.3333, 0.1859], ["N", 0.3333, 0.6667, 0.1859], ["N", 0.3333, 0.1667, 0.1859], ["N", 0.5, 0.5, 0.1859], ["N", 0.6667, 0.8333, 0.1859], ["N", 0.5, 0.0, 0.1859], ["N", 0.6667, 0.3333, 0.1859], ["N", 0.8333, 0.6667, 0.1859], ["N", 0.8333, 0.1667, 0.1859], ["Ga", 0.0, 0.5, 0.229], ["Ga", 0.1667, 0.8333, 0.229], ["Ga", 0.0, 0.0, 0.229], ["Ga", 0.1667, 0.3333, 0.229], ["Ga", 0.3333, 0.6667, 0.229], ["Ga", 0.3333, 0.1667, 0.229], ["Ga", 0.5, 0.5, 0.229], ["Ga", 0.6667, 0.8333, 0.229], ["Ga", 0.5, 0.0, 0.229], ["Ga", 0.6667, 0.3333, 0.229], ["Ga", 0.8333, 0.6667, 0.229], ["Ga", 0.8333, 0.1667, 0.229], ["N", 0.1667, 0.6667, 0.2431], ["N", 0.3333, 1.0, 0.2431], ["N", 0.1667, 0.1667, 0.2431], ["N", 0.3333, 0.5, 0.2431], ["N", 0.5, 0.8333, 0.2431], ["N", 0.5, 0.3333, 0.2431], ["N", 0.6667, 0.6667, 0.2431], ["N", 0.8333, 1.0, 0.2431], ["N", 0.6667, 0.1667, 0.2431], ["N", 0.8333, 0.5, 0.2431], ["N", 0.0, 0.8333, 0.2431], ["N", 1.0, 0.3333, 0.2431], ["H", 0.3333, 1.0, 0.2656], ["H", 0.1667, 0.1667, 0.2656], ["H", 0.3333, 0.5, 0.2656], ["H", 0.5, 0.8333, 0.2656], ["H", 0.6667, 0.6667, 0.2656], ["H", 0.6667, 0.1667, 0.2656], ["H", 0.8333, 0.5, 0.2656], ["H", 0.0, 0.8333, 0.2656], ["H", 1.0, 0.3333, 0.2656], ["O", 0.1386, 0.8033, 0.9572], ["Zr", 0.2538, 0.6178, 0.7384], ["Zr", 0.4258, 0.173, 0.875], ["Zr", 0.405, 0.0347, 0.8109], ["Zr", 0.1739, 0.0384, 0.6766], ["O", 0.8317, 0.1939, 0.6618], ["O", 0.7295, 0.2362, 0.8581], ["O", 0.0727, 0.3194, 0.9053], ["O", 0.473, 0.024, 0.8543], ["O", 0.4448, 0.8776, 0.7988], ["O", 0.1839, 0.3506, 0.6595], ["Lu", 0.541, 0.2846, 0.75], ["O", 0.9484, 0.5731, 0.8085], ["O", 0.8371, 0.9007, 0.7966], ["Zr", 0.7529, 0.3787, 0.8241], ["Lu", 0.0798, 0.0148, 0.8671], ["Lu", 0.0758, 0.4663, 0.8053], ["O", 0.0812, 0.8836, 0.7086], ["O", 0.475, 0.7194, 0.7265], ["Zr", 0.3954, 0.6959, 0.8197], ["O", 0.5553, 0.6593, 0.7991], ["O", 0.3463, 0.6479, 0.9578], ["O", 0.349, 0.1752, 0.9579], ["O", 0.7716, 0.848, 0.7127], ["O", 0.5139, 0.4868, 0.9579], ["Lu", 0.2465, 0.97, 0.7407], ["O", 0.1249, 0.5825, 0.7057], ["O", 0.5033, 0.1459, 0.9137], ["O", 0.5636, 0.9154, 0.907], ["O", 0.7587, 0.6718, 0.761], ["O", 0.532, 0.3759, 0.894], ["Zr", 0.8994, 0.1084, 0.8068], ["O", 0.2636, 0.4393, 0.724], ["Lu", 0.5496, 0.949, 0.7549], ["O", 0.9578, 0.0127, 0.9032], ["O", 0.3248, 0.8309, 0.7392], ["O", 0.8753, 0.6192, 0.7178], ["O", 0.8042, 0.4403, 0.9145], ["O", 0.8594, 0.6793, 0.6582], ["O", 0.462, 0.969, 0.9616], ["Lu", 0.3033, 0.9843, 0.9363], ["O", 0.6819, 0.8271, 0.9572], ["Zr", 0.6094, 0.1612, 0.6887], ["Lu", 0.0576, 0.707, 0.8501], ["Lu", 0.4828, 0.4349, 0.8154], ["O", 0.8459, 0.2876, 0.8032], ["O", 0.7981, 0.0106, 0.8446], ["O", 0.004, 0.4799, 0.7578], ["O", 0.8333, 0.1525, 0.9623], ["Zr", 0.9067, 0.357, 0.8852], ["O", 0.8046, 0.1571, 0.9038], ["O", 0.2772, 0.5833, 0.7816], ["Zr", 0.1859, 0.4956, 0.9345], ["Zr", 0.7263, 0.7793, 0.8299], ["O", 0.4492, 0.1155, 0.7154], ["O", 0.042, 0.3597, 0.8502], ["O", 0.414, 0.3765, 0.771], ["Lu", 0.036, 0.6894, 0.6829], ["O", 0.0461, 0.2763, 0.7793], ["O", 0.684, 0.7047, 0.9017], ["O", 0.0429, 0.0237, 0.7555], ["O", 0.3403, 0.1978, 0.6574], ["Lu", 0.0426, 0.3864, 0.6829], ["Zr", 0.9719, 0.615, 0.9338], ["Lu", 0.8532, 0.8249, 0.9313], ["Zr", 0.9074, 0.8355, 0.7368], ["O", 0.0834, 0.559, 0.9042], ["O", 0.6722, 0.862, 0.6586], ["O", 0.9862, 0.5069, 0.6568], ["O", 0.3544, 0.6855, 0.6598], ["O", 0.6949, 0.4211, 0.7829], ["O", 0.9296, 0.8163, 0.8429], ["O", 0.0437, 0.7844, 0.766], ["Zr", 0.8708, 0.2623, 0.7509], ["O", 0.2463, 0.0081, 0.8923], ["O", 0.3346, 0.5348, 0.9019], ["O", 0.208, 0.6496, 0.836], ["O", 0.5056, 0.2536, 0.83], ["O", 0.8754, 0.5006, 0.8594], ["O", 0.6566, 0.2922, 0.9623], ["Lu", 0.3557, 0.3745, 0.6872], ["O", 0.9948, 0.0078, 0.9598], ["O", 0.1801, 0.8737, 0.6572], ["O", 0.2812, 0.0749, 0.7817], ["O", 0.3403, 0.486, 0.8346], ["Lu", 0.6466, 0.1021, 0.9383], ["O", 0.0316, 0.5017, 0.9613], ["Zr", 0.5104, 0.8198, 0.6834], ["O", 0.5602, 0.7989, 0.8488], ["Lu", 0.0624, 0.9391, 0.7998], ["O", 0.2041, 0.9259, 0.8317], ["O", 0.5353, 0.1164, 0.7747], ["O", 0.6574, 0.3305, 0.6615], ["Lu", 0.8417, 0.0316, 0.6872], ["O", 0.0695, 0.1097, 0.8238], ["Lu", 0.1941, 0.2516, 0.753], ["Zr", 0.5323, 0.336, 0.9385], ["O", 0.6754, 0.5649, 0.8384], ["O", 0.2669, 0.2333, 0.8688], ["O", 0.7688, 0.0691, 0.7683], ["Lu", 0.7361, 0.56, 0.8838], ["O", 0.9549, 0.731, 0.9006], ["O", 0.9589, 0.2212, 0.7169], ["O", 0.5028, 0.9917, 0.6606], ["O", 0.5448, 0.4468, 0.7183], ["Lu", 0.5435, 0.5911, 0.751], ["Zr", 0.6446, 0.0145, 0.869], ["Lu", 0.7005, 0.5219, 0.6839], ["O", 0.7291, 0.2938, 0.7261], ["Lu", 0.5222, 0.7172, 0.9241], ["O", 0.2395, 0.1708, 0.7129], ["Zr", 0.2249, 0.3891, 0.8698], ["Zr", 0.8869, 0.5786, 0.7644], ["O", 0.144, 0.3187, 0.959], ["Zr", 0.9755, 0.1527, 0.9342], ["O", 0.8417, 0.6568, 0.9591], ["O", 0.5271, 0.5167, 0.66], ["O", 0.0033, 0.0264, 0.659], ["O", 0.6408, 0.0088, 0.7087]]}, "structure_after_r2scan": {"lattice_angstrom": [[9.567, 5.524, 0.0], [-9.567, 5.524, 0.0], [0.0, 0.0, 45.36]], "sites_fractional": [["Ga", 0.9985, 0.505, 0.6163], ["Ga", 0.1719, 0.8424, 0.617], ["Ga", 0.0005, 0.006, 0.6178], ["Ga", 0.1711, 0.3388, 0.6187], ["Ga", 0.3349, 0.67, 0.6195], ["Ga", 0.3396, 0.1776, 0.6169], ["Ga", 0.5057, 0.5082, 0.6197], ["Ga", 0.669, 0.8393, 0.6174], ["Ga", 0.5003, 0.9998, 0.6186], ["Ga", 0.6679, 0.3367, 0.6192], ["Ga", 0.8385, 0.6731, 0.6184], ["Ga", 0.8339, 0.1741, 0.6197], ["N", 0.1702, 0.6731, 0.6045], ["N", 0.3394, 0.0088, 0.6041], ["N", 0.1683, 0.1714, 0.6041], ["N", 0.3377, 0.5052, 0.6049], ["N", 0.5004, 0.8354, 0.6039], ["N", 0.5057, 0.3423, 0.6042], ["N", 0.6713, 0.6737, 0.6047], ["N", 0.8357, 0.008, 0.6047], ["N", 0.6665, 0.1696, 0.6051], ["N", 0.8305, 0.5025, 0.6035], ["N", 0.0031, 0.8407, 0.604], ["N", 0.0026, 0.3372, 0.6046], ["Ga", 0.1679, 0.6676, 0.5614], ["Ga", 0.3347, 0.0014, 0.5612], ["Ga", 0.1667, 0.1674, 0.5612], ["Ga", 0.3343, 0.5009, 0.5618], ["Ga", 0.4997, 0.8333, 0.5613], ["Ga", 0.5015, 0.3352, 0.5614], ["Ga", 0.6671, 0.6671, 0.5616], ["Ga", 0.8338, 0.0014, 0.5615], ["Ga", 0.6667, 0.1672, 0.5618], ["Ga", 0.8321, 0.5, 0.5611], ["Ga", 1.0, 0.834, 0.5612], ["Ga", 0.0003, 0.3332, 0.5616], ["N", 0.0, 0.5, 0.5472], ["N", 0.1667, 0.8333, 0.5472], ["N", 0.0, 0.0, 0.5472], ["N", 0.1667, 0.3333, 0.5472], ["N", 0.3333, 0.6667, 0.5472], ["N", 0.3333, 0.1667, 0.5472], ["N", 0.5, 0.5, 0.5472], ["N", 0.6667, 0.8333, 0.5472], ["N", 0.5, 0.0, 0.5472], ["N", 0.6667, 0.3333, 0.5472], ["N", 0.8333, 0.6667, 0.5472], ["N", 0.8333, 0.1667, 0.5472], ["Ga", 0.0, 0.5, 0.504], ["Ga", 0.1667, 0.8333, 0.504], ["Ga", 0.0, 0.0, 0.504], ["Ga", 0.1667, 0.3333, 0.504], ["Ga", 0.3333, 0.6667, 0.504], ["Ga", 0.3333, 0.1667, 0.504], ["Ga", 0.5, 0.5, 0.504], ["Ga", 0.6667, 0.8333, 0.504], ["Ga", 0.5, 0.0, 0.504], ["Ga", 0.6667, 0.3333, 0.504], ["Ga", 0.8333, 0.6667, 0.504], ["Ga", 0.8333, 0.1667, 0.504], ["N", 0.1667, 0.6667, 0.4899], ["N", 0.3333, 1.0, 0.4899], ["N", 0.1667, 0.1667, 0.4899], ["N", 0.3333, 0.5, 0.4899], ["N", 0.5, 0.8333, 0.4899], ["N", 0.5, 0.3333, 0.4899], ["N", 0.6667, 0.6667, 0.4899], ["N", 0.8333, 1.0, 0.4899], ["N", 0.6667, 0.1667, 0.4899], ["N", 0.8333, 0.5, 0.4899], ["N", 0.0, 0.8333, 0.4899], ["N", 1.0, 0.3333, 0.4899], ["Ga", 0.1667, 0.6667, 0.4468], ["Ga", 0.3333, 1.0, 0.4468], ["Ga", 0.1667, 0.1667, 0.4468], ["Ga", 0.3333, 0.5, 0.4468], ["Ga", 0.5, 0.8333, 0.4468], ["Ga", 0.5, 0.3333, 0.4468], ["Ga", 0.6667, 0.6667, 0.4468], ["Ga", 0.8333, 1.0, 0.4468], ["Ga", 0.6667, 0.1667, 0.4468], ["Ga", 0.8333, 0.5, 0.4468], ["Ga", 0.0, 0.8333, 0.4468], ["Ga", 1.0, 0.3333, 0.4468], ["N", 0.0, 0.5, 0.4327], ["N", 0.1667, 0.8333, 0.4327], ["N", 0.0, 0.0, 0.4327], ["N", 0.1667, 0.3333, 0.4327], ["N", 0.3333, 0.6667, 0.4327], ["N", 0.3333, 0.1667, 0.4327], ["N", 0.5, 0.5, 0.4327], ["N", 0.6667, 0.8333, 0.4327], ["N", 0.5, 0.0, 0.4327], ["N", 0.6667, 0.3333, 0.4327], ["N", 0.8333, 0.6667, 0.4327], ["N", 0.8333, 0.1667, 0.4327], ["Ga", 0.0, 0.5, 0.3895], ["Ga", 0.1667, 0.8333, 0.3895], ["Ga", 0.0, 0.0, 0.3895], ["Ga", 0.1667, 0.3333, 0.3895], ["Ga", 0.3333, 0.6667, 0.3895], ["Ga", 0.3333, 0.1667, 0.3895], ["Ga", 0.5, 0.5, 0.3895], ["Ga", 0.6667, 0.8333, 0.3895], ["Ga", 0.5, 0.0, 0.3895], ["Ga", 0.6667, 0.3333, 0.3895], ["Ga", 0.8333, 0.6667, 0.3895], ["Ga", 0.8333, 0.1667, 0.3895], ["N", 0.1667, 0.6667, 0.3754], ["N", 0.3333, 1.0, 0.3754], ["N", 0.1667, 0.1667, 0.3754], ["N", 0.3333, 0.5, 0.3754], ["N", 0.5, 0.8333, 0.3754], ["N", 0.5, 0.3333, 0.3754], ["N", 0.6667, 0.6667, 0.3754], ["N", 0.8333, 1.0, 0.3754], ["N", 0.6667, 0.1667, 0.3754], ["N", 0.8333, 0.5, 0.3754], ["N", 0.0, 0.8333, 0.3754], ["N", 1.0, 0.3333, 0.3754], ["H", 0.3333, 1.0, 0.3529], ["H", 0.1667, 0.1667, 0.3529], ["H", 0.3333, 0.5, 0.3529], ["H", 0.5, 0.8333, 0.3529], ["H", 0.6667, 0.6667, 0.3529], ["H", 0.6667, 0.1667, 0.3529], ["H", 0.8333, 0.5, 0.3529], ["H", 0.0, 0.8333, 0.3529], ["H", 1.0, 0.3333, 0.3529], ["Ga", 0.0005, 0.4949, 0.0018], ["Ga", 0.1585, 0.8235, 0.9983], ["Ga", 0.9983, 0.9967, 0.0004], ["Ga", 0.1634, 0.3277, 0.0001], ["Ga", 0.3341, 0.6627, 0.9988], ["Ga", 0.3342, 0.1671, 0.9992], ["Ga", 0.501, 0.4965, 0.9983], ["Ga", 0.667, 0.8303, 0.9981], ["Ga", 0.4886, 0.9892, 0.0017], ["Ga", 0.665, 0.3229, 0.0024], ["Ga", 0.8299, 0.6625, 0.0009], ["Ga", 0.8309, 0.1599, 0.0032], ["N", 0.1685, 0.6642, 0.0139], ["N", 0.3234, 0.9945, 0.0138], ["N", 0.1665, 0.1639, 0.0137], ["N", 0.3325, 0.4945, 0.013], ["N", 0.4992, 0.8266, 0.0138], ["N", 0.5002, 0.3309, 0.0144], ["N", 0.6639, 0.6632, 0.0137], ["N", 0.8312, 0.9929, 0.015], ["N", 0.661, 0.1548, 0.0157], ["N", 0.8323, 0.495, 0.0141], ["N", 0.9977, 0.8295, 0.0141], ["N", 0.9983, 0.3285, 0.0152], ["Ga", 0.168, 0.6675, 0.057], ["Ga", 0.3312, 0.9994, 0.0569], ["Ga", 0.1669, 0.1664, 0.0569], ["Ga", 0.3337, 0.4995, 0.0565], ["Ga", 0.5004, 0.8321, 0.0568], ["Ga", 0.4995, 0.3334, 0.0571], ["Ga", 0.6659, 0.6664, 0.0567], ["Ga", 0.8326, 0.998, 0.0575], ["Ga", 0.6657, 0.1648, 0.0581], ["Ga", 0.8333, 0.4998, 0.0574], ["Ga", 0.0003, 0.8332, 0.057], ["Ga", 0.0003, 0.333, 0.0579], ["N", 0.0, 0.5, 0.0714], ["N", 0.1667, 0.8333, 0.0714], ["N", 0.0, 0.0, 0.0714], ["N", 0.1667, 0.3333, 0.0714], ["N", 0.3333, 0.6667, 0.0714], ["N", 0.3333, 0.1667, 0.0714], ["N", 0.5, 0.5, 0.0714], ["N", 0.6667, 0.8333, 0.0714], ["N", 0.5, 0.0, 0.0714], ["N", 0.6667, 0.3333, 0.0714], ["N", 0.8333, 0.6667, 0.0714], ["N", 0.8333, 0.1667, 0.0714], ["Ga", 0.0, 0.5, 0.1145], ["Ga", 0.1667, 0.8333, 0.1145], ["Ga", 0.0, 0.0, 0.1145], ["Ga", 0.1667, 0.3333, 0.1145], ["Ga", 0.3333, 0.6667, 0.1145], ["Ga", 0.3333, 0.1667, 0.1145], ["Ga", 0.5, 0.5, 0.1145], ["Ga", 0.6667, 0.8333, 0.1145], ["Ga", 0.5, 0.0, 0.1145], ["Ga", 0.6667, 0.3333, 0.1145], ["Ga", 0.8333, 0.6667, 0.1145], ["Ga", 0.8333, 0.1667, 0.1145], ["N", 0.1667, 0.6667, 0.1286], ["N", 0.3333, 1.0, 0.1286], ["N", 0.1667, 0.1667, 0.1286], ["N", 0.3333, 0.5, 0.1286], ["N", 0.5, 0.8333, 0.1286], ["N", 0.5, 0.3333, 0.1286], ["N", 0.6667, 0.6667, 0.1286], ["N", 0.8333, 1.0, 0.1286], ["N", 0.6667, 0.1667, 0.1286], ["N", 0.8333, 0.5, 0.1286], ["N", 0.0, 0.8333, 0.1286], ["N", 1.0, 0.3333, 0.1286], ["Ga", 0.1667, 0.6667, 0.1718], ["Ga", 0.3333, 1.0, 0.1718], ["Ga", 0.1667, 0.1667, 0.1718], ["Ga", 0.3333, 0.5, 0.1718], ["Ga", 0.5, 0.8333, 0.1718], ["Ga", 0.5, 0.3333, 0.1718], ["Ga", 0.6667, 0.6667, 0.1718], ["Ga", 0.8333, 1.0, 0.1718], ["Ga", 0.6667, 0.1667, 0.1718], ["Ga", 0.8333, 0.5, 0.1718], ["Ga", 0.0, 0.8333, 0.1718], ["Ga", 1.0, 0.3333, 0.1718], ["N", 0.0, 0.5, 0.1859], ["N", 0.1667, 0.8333, 0.1859], ["N", 0.0, 0.0, 0.1859], ["N", 0.1667, 0.3333, 0.1859], ["N", 0.3333, 0.6667, 0.1859], ["N", 0.3333, 0.1667, 0.1859], ["N", 0.5, 0.5, 0.1859], ["N", 0.6667, 0.8333, 0.1859], ["N", 0.5, 0.0, 0.1859], ["N", 0.6667, 0.3333, 0.1859], ["N", 0.8333, 0.6667, 0.1859], ["N", 0.8333, 0.1667, 0.1859], ["Ga", 0.0, 0.5, 0.229], ["Ga", 0.1667, 0.8333, 0.229], ["Ga", 0.0, 0.0, 0.229], ["Ga", 0.1667, 0.3333, 0.229], ["Ga", 0.3333, 0.6667, 0.229], ["Ga", 0.3333, 0.1667, 0.229], ["Ga", 0.5, 0.5, 0.229], ["Ga", 0.6667, 0.8333, 0.229], ["Ga", 0.5, 0.0, 0.229], ["Ga", 0.6667, 0.3333, 0.229], ["Ga", 0.8333, 0.6667, 0.229], ["Ga", 0.8333, 0.1667, 0.229], ["N", 0.1667, 0.6667, 0.2431], ["N", 0.3333, 1.0, 0.2431], ["N", 0.1667, 0.1667, 0.2431], ["N", 0.3333, 0.5, 0.2431], ["N", 0.5, 0.8333, 0.2431], ["N", 0.5, 0.3333, 0.2431], ["N", 0.6667, 0.6667, 0.2431], ["N", 0.8333, 1.0, 0.2431], ["N", 0.6667, 0.1667, 0.2431], ["N", 0.8333, 0.5, 0.2431], ["N", 0.0, 0.8333, 0.2431], ["N", 1.0, 0.3333, 0.2431], ["H", 0.3333, 1.0, 0.2656], ["H", 0.1667, 0.1667, 0.2656], ["H", 0.3333, 0.5, 0.2656], ["H", 0.5, 0.8333, 0.2656], ["H", 0.6667, 0.6667, 0.2656], ["H", 0.6667, 0.1667, 0.2656], ["H", 0.8333, 0.5, 0.2656], ["H", 0.0, 0.8333, 0.2656], ["H", 1.0, 0.3333, 0.2656], ["O", 0.1345, 0.8031, 0.957], ["Zr", 0.2412, 0.6056, 0.7383], ["Zr", 0.4177, 0.1722, 0.8749], ["Zr", 0.3762, 0.027, 0.8109], ["Zr", 0.1781, 0.0361, 0.6782], ["O", 0.8331, 0.1874, 0.6608], ["O", 0.7079, 0.229, 0.8589], ["O", 0.0655, 0.3138, 0.9052], ["O", 0.4507, 0.0157, 0.8537], ["O", 0.4303, 0.8767, 0.8001], ["O", 0.1796, 0.3518, 0.6595], ["Lu", 0.5303, 0.2799, 0.7484], ["O", 0.9305, 0.5645, 0.8094], ["O", 0.8109, 0.8947, 0.7976], ["Zr", 0.7343, 0.372, 0.8245], ["Lu", 0.0665, 0.0066, 0.8669], ["Lu", 0.0605, 0.458, 0.8057], ["O", 0.0808, 0.8792, 0.7094], ["O", 0.4677, 0.7156, 0.7278], ["Zr", 0.3762, 0.6921, 0.8202], ["O", 0.5349, 0.6513, 0.7997], ["O", 0.3347, 0.6405, 0.9578], ["O", 0.3526, 0.1788, 0.9581], ["O", 0.757, 0.8347, 0.7111], ["O", 0.5179, 0.4864, 0.9577], ["Lu", 0.2437, 0.9632, 0.7428], ["O", 0.1086, 0.5648, 0.7061], ["O", 0.5014, 0.1466, 0.9131], ["O", 0.5475, 0.9088, 0.9075], ["O", 0.7482, 0.6655, 0.7612], ["O", 0.5193, 0.3744, 0.8924], ["Zr", 0.8767, 0.1032, 0.8082], ["O", 0.266, 0.4364, 0.7266], ["Lu", 0.5303, 0.9309, 0.7553], ["O", 0.9499, 0.0116, 0.9032], ["O", 0.3092, 0.8168, 0.7382], ["O", 0.8684, 0.6136, 0.7178], ["O", 0.7671, 0.4543, 0.9189], ["O", 0.8557, 0.6729, 0.6584], ["O", 0.4531, 0.9635, 0.962], ["Lu", 0.299, 0.9884, 0.9366], ["O", 0.6732, 0.8262, 0.9572], ["Zr", 0.5947, 0.151, 0.6881], ["Lu", 0.0371, 0.6972, 0.8501], ["Lu", 0.4563, 0.4225, 0.8166], ["O", 0.8304, 0.2797, 0.8053], ["O", 0.7725, 0.0025, 0.8453], ["O", 0.9872, 0.4697, 0.7585], ["O", 0.8272, 0.1482, 0.9626], ["Zr", 0.8973, 0.3453, 0.8831], ["O", 0.7943, 0.1545, 0.9041], ["O", 0.2589, 0.5824, 0.7821], ["Zr", 0.1718, 0.4905, 0.9346], ["Zr", 0.7042, 0.772, 0.8305], ["O", 0.4263, 0.1079, 0.7109], ["O", 0.0251, 0.3468, 0.8504], ["O", 0.4063, 0.3693, 0.7716], ["Lu", 0.034, 0.6853, 0.6835], ["O", 0.0287, 0.2656, 0.7795], ["O", 0.6747, 0.7074, 0.9012], ["O", 0.0114, 0.0091, 0.7544], ["O", 0.3353, 0.1982, 0.6574], ["Lu", 0.0272, 0.3746, 0.6815], ["Zr", 0.958, 0.6143, 0.9341], ["Lu", 0.8446, 0.8252, 0.9312], ["Zr", 0.8954, 0.8221, 0.7348], ["O", 0.0546, 0.54, 0.9044], ["O", 0.6741, 0.862, 0.658], ["O", 0.9851, 0.5065, 0.6559], ["O", 0.3555, 0.6842, 0.6601], ["O", 0.6871, 0.403, 0.781], ["O", 0.9055, 0.8049, 0.8434], ["O", 0.0323, 0.7785, 0.7665], ["Zr", 0.8587, 0.2549, 0.7506], ["O", 0.239, 0.0145, 0.8928], ["O", 0.3213, 0.5329, 0.9016], ["O", 0.1883, 0.6415, 0.837], ["O", 0.4902, 0.2432, 0.828], ["O", 0.8574, 0.4901, 0.861], ["O", 0.6511, 0.2806, 0.9629], ["Lu", 0.3473, 0.3718, 0.6883], ["O", 0.99, 0.0065, 0.9599], ["O", 0.1776, 0.8698, 0.6573], ["O", 0.2464, 0.0741, 0.7828], ["O", 0.313, 0.4783, 0.8337], ["Lu", 0.6381, 0.095, 0.939], ["O", 0.0206, 0.5008, 0.9611], ["Zr", 0.5134, 0.813, 0.684], ["O", 0.5372, 0.7881, 0.8499], ["Lu", 0.0323, 0.9275, 0.7993], ["O", 0.18, 0.9159, 0.8312], ["O", 0.4705, 0.0812, 0.7685], ["O", 0.6542, 0.3249, 0.661], ["Lu", 0.8399, 0.0267, 0.6874], ["O", 0.0433, 0.0978, 0.825], ["Lu", 0.1801, 0.2344, 0.7551], ["Zr", 0.5476, 0.345, 0.9369], ["O", 0.6551, 0.551, 0.8372], ["O", 0.2603, 0.2317, 0.8655], ["O", 0.744, 0.0678, 0.7697], ["Lu", 0.7223, 0.5617, 0.8829], ["O", 0.9494, 0.7323, 0.9003], ["O", 0.9473, 0.2145, 0.7169], ["O", 0.5024, 0.9847, 0.6597], ["O", 0.5376, 0.4424, 0.7182], ["Lu", 0.53, 0.5826, 0.7518], ["Zr", 0.6204, 0.006, 0.8693], ["Lu", 0.6946, 0.5146, 0.6839], ["O", 0.712, 0.2803, 0.7252], ["Lu", 0.5101, 0.7124, 0.9243], ["O", 0.2262, 0.1698, 0.7135], ["Zr", 0.2139, 0.3828, 0.8702], ["Zr", 0.876, 0.5726, 0.765], ["O", 0.1358, 0.3177, 0.9591], ["Zr", 0.9684, 0.1496, 0.9346], ["O", 0.8425, 0.6688, 0.9604], ["O", 0.522, 0.5135, 0.6603], ["O", 0.006, 0.0233, 0.6599], ["O", 0.6291, 0.0009, 0.709]]}, "definitions": "The barrier for holes is the channel's valence edge less the insulator's, and that for electrons is the insulator's conduction edge less the channel's. By our own rule, the glass's valence edge passes over one filled level for every 20 anions, which in oxides usually puts it 0.2 to 0.7 eV under the highest, and with nitrogen can put it further. Its conduction edge passes over up to as many empty levels that are spread over fewer than ten atoms.", "run_times": ["r²SCAN and HSE06 on the channel's crystal (4 atoms): 11 s on 16 vCPUs (Intel Xeon).", "melt, quench and vibrations of the glass with PET-MAD, 6 runs (99 atoms): 1,345 to 3,132 s each on 4 vCPUs (AMD EPYC, Intel Xeon).", "r²SCAN relaxation of the glass in the DFT code, 6 runs (99 atoms): 239 to 642 s each on 16 vCPUs (AMD EPYC, Intel Xeon).", "levels of the glass in the DFT code, once with HSE06 and twice with dielectric-dependent PBE0, 6 runs (99 atoms): 578 to 1,385 s each on 16 vCPUs (AMD EPYC, Intel Xeon).", "melt and quench of the insulator on the channel with PET-MAD, 10 runs (287 atoms): 1,192 to 1,655 s each on 16 vCPUs (AMD EPYC).", "r²SCAN relaxation of the stack in the DFT code, 10 runs (377 atoms): 521 to 1,500 s each on 16 vCPUs (Intel Xeon)."]}